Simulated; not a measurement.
{"formula": "Y2O3", "space_group": "P2_1/m", "property": "spin–orbit splittings at the band edges", "method": {"name": "r²SCAN with spin–orbit coupling", "program": "dft", "known_error": "In our tests on 11 semiconductors with no atom heavier than tellurium, r²SCAN's split-off energies were typically 5% under the measured ones (in Carrier and Wei, arXiv:cond-mat/0403409), while its gaps are usually too narrow, and its spin splittings have had only one test against measurement (Sakano et al., arXiv:1205.3005)."}, "notes": ["The bands, and so the gap, were made self-consistent with spin–orbit coupling, with no atom moved.", "The crystal has an inversion, which with time reversal keeps every level twofold, so no band's spins are split.", "The remaining notes are on the crystal's structure and ground state.", "The gap in r²SCAN is typically 20 to 30% too narrow, by our tests."], "caution": "The crystal's structure or ground state is in some doubt; see the notes after the results.", "structure": {"cell": {"a": 8.542, "b": 3.472, "c": 14.324, "beta": 98.76}, "sites": [["Y", "2e", 0.0051, 0.25, 0.1075], ["Y", "2e", 0.3169, 0.25, 0.492], ["Y", "2e", 0.3191, 0.25, 0.7845], ["Y", "2e", 0.3681, 0.25, 0.0634], ["Y", "2e", 0.6796, 0.25, 0.7192], ["Y", "2e", 0.9554, 0.25, 0.384], ["O", "2e", 0.1264, 0.25, 0.9644], ["O", "2e", 0.1805, 0.25, 0.3147], ["O", "2e", 0.2174, 0.25, 0.6306], ["O", "2e", 0.4678, 0.25, 0.9265], ["O", "2e", 0.4861, 0.25, 0.2286], ["O", "2e", 0.5627, 0.25, 0.571], ["O", "2e", 0.7981, 0.25, 0.8712], ["O", "2e", 0.8454, 0.25, 0.2166], ["O", "2e", 0.8796, 0.25, 0.5315]], "relaxed_in": "r²SCAN", "starting_structure": "a calculated one from the Alexandria database"}, "values": {"r²SCAN_gap_without_the_coupling_eV": 4.19, "r²SCAN_gap_with_the_coupling_eV": 4.19, "valence_top_at": "Γ", "conduction_bottom_at": "Γ", "valence_spin_splitting_meV": 0, "valence_spin_splitting_coefficient_α_eV_Å": 0, "conduction_spin_splitting_meV": 0, "conduction_spin_splitting_coefficient_α_eV_Å": 0}, "measured": ["Measured on Y2O3 (Ia-3): band gap 5.6 eV (approximate value).", "Measured on Y2O3 (Ia-3): band gap 5.6 eV (approximate)."], "ground_state": {"method": "r²SCAN", "program": "dft", "energy_above_hull_meV_per_atom": 41, "magnetic_order": "none"}, "notes_on_the_results": {"notes": ["Without the coupling, neither edge is a threefold level that lies clear of the other bands, so no split-off energy is given.", "The remaining notes are on the crystal's structure and ground state.", "The crystal lies 41 meV per atom above another structure of this formula, a measured one (COD 1513300) in space group Ia-3."]}, "run_times": {"this_property": ["r²SCAN+SOC single point with band energies (30 atoms, 24 k-points, with a search for the band edges over many further k-points): 21 s on 16 vCPUs (AMD EPYC)."]}}